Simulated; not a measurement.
{"formula": "La3Pd4", "space_group": "R-3", "property": "surface energy and work function", "of": {"face": "(1 0 -1 1)", "termination": "half a plane of Pd, with Pd at 0.32 Å and La at 0.49 Å beneath it as cut"}, "method": {"name": "r²SCAN on a slab", "program": "dft", "known_error": "In our r²SCAN tests, work functions were 0.2 eV too low on average and up to 0.7 (37 faces of 16 crystals), and five elements' mean surface energies within 21% of measurement; compounds' are untested."}, "notes": ["The surface stress is rough: in our test on one face of a metal, it went from 0.8 to 1.9 N/m with the mesh and the thickness.", "The cut leaves half of one plane on each side, and a face that ends in a whole plane can have very different values.", "The cut breaks 23.9 La–Pd (2.94 to 3.33 Å), 6.4 Pd–Pd (2.91 to 3.03 Å) and 3.2 La–La (3.65 Å) bonds per nm², for the two new faces together.", "The slab is bare and stoichiometric. A learned potential (PET-OMat) chose its cut and starting positions, from which r²SCAN relaxed it. A reconstruction may have been missed, and no other thickness was tried."], "caution": "Some of these results are doubtful; see the notes after them.", "structure": {"cell": {"a": 14.001, "c": 5.817}, "sites": [["La", "18f", 0.042, 0.209, 0.2394], ["Pd", "3a", 0, 0, 0], ["Pd", "3b", 0, 0, 0.5], ["Pd", "18f", 0.0523, 0.4441, 0.3863]], "relaxed_in": "r²SCAN", "starting_structure": "a calculated one from the Materials Project", "slab": {"atoms": 56, "thickness_A": 10.5, "surface_cell": {"a": 8.31, "b": 15.16, "gamma": 95.1}}}, "values": {"surface_energy_J_per_m2": 1.07, "work_function_eV": 2.77, "tensile_surface_stress_averaged_over_directions_N_per_m": 0.7, "outer_atoms_move_out_from_slab_middle_A": {"Pd": -1.23}}, "ground_state": {"method": "r²SCAN", "program": "dft", "energy_above_hull_meV_per_atom": 8, "magnetic_order": "none"}, "notes_on_the_results": {"notes": ["Relaxing forms new Pd–Pd bonds of 2.65 Å in place of severed ones.", "It moves Pd atoms by up to 1.8 Å, so the values are of a face that has rearranged, and may no longer end as it was cut.", "Another cut of this face gives 1.1 J/m², as the mean of its two sides.", "Another cut of this face gives 1.09 J/m², as the mean of its two sides."]}, "run_times": {"this_property": ["The learned potential PET-OMat, first guess at the structure, which DFT may not use (14 atoms): 8 s on 4 vCPUs (AMD EPYC).", "The learned potential PET-OMat, screening and relaxations of candidate slabs, 3 runs (at most 112 atoms): from 53 s (1 face) to 7.9 min (13 faces) on 16 vCPUs, summing to 11 min.", "r²SCAN relaxation in a fixed cell, 2 runs (cell with vacuum): 7 s (28 atoms, 35 k-points, 5 steps) and 9 s (56 atoms, 14 k-points, 6 steps) on one H100 GPU.", "r²SCAN relaxation in a fixed cell, 4 runs (cell with vacuum): from 86 s (28 atoms, 35 k-points, 5 steps) to 11 min (56 atoms, 15 k-points, 11 steps) on 16 vCPUs (Intel Xeon), summing to 19 min.", "r²SCAN single point, 2 runs: 7 s (14 atoms, 750 k-points) and 8 s (56 atoms, 30 k-points, cell with vacuum) on one H100 GPU.", "r²SCAN single point, 6 runs: from 73 s (28 atoms, 70 k-points, cell with vacuum) to 4.2 min (28 atoms, 364 k-points) on 16 vCPUs, summing to 15 min.", "r²SCAN single point, 2 runs: 3.7 min (28 atoms, 70 k-points, cell with vacuum) and 8.8 min (14 atoms, 700 k-points) on 4 vCPUs (Intel Xeon).", "Together these used 13 vCPU-hours and 31 s of an H100.", "These runs were for 6 cuts of its faces together."]}}